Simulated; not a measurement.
{"formula": "In2GeTe", "space_group": "I-42d", "property": "surface energy and band edges", "of": {"face": "(1 0 1)", "termination": "half a plane of In, with Te at 0.71 Å beneath it as cut"}, "method": {"name": "r²SCAN+rVV10 on a slab, with HSE06 for the band edges that are marked so", "program": "dft", "known_error": "In our tests on ten faces, ionisation energies were on average 0.4 eV off in HSE06 and 0.8 in r²SCAN, and up to 1.1 and 1.7 too low (MgO), and seven faces' affinities 0.3 and 0.4 eV off on average, and up to 0.9 and 1.2; the surface energy is untested."}, "notes": ["The cut leaves half of one plane on each side, and a face that ends in a whole plane can have very different values.", "The cut breaks 6.6 In–Te (2.93 Å) and 2.2 In–Ge (2.60 Å) bonds per nm², for the two new faces together.", "The slab is bare and stoichiometric. A learned potential (PET-OMat) chose its cut and starting positions, from which r²SCAN+rVV10 relaxed it, with its middle held. A reconstruction may have been missed.", "The remaining notes are on the crystal's structure and ground state.", "The ground state's two gaps alone don't show whether spin–orbit coupling has inverted the bands.", "With spin–orbit coupling a gap in r²SCAN+rVV10 is usually too narrow, unless the bands are inverted, so it needn't be nearer the real one than the gap without."], "caution": "Some of these results are doubtful; see the notes after them.", "structure": {"cell": {"a": 6.358, "c": 12.747}, "sites": [["In", "8d", 0.206, 0.25, 0.125], ["Ge", "4a", 0, 0, 0], ["Te", "4b", 0, 0, 0.5]], "relaxed_in": "r²SCAN+rVV10", "starting_structure": "a calculated one from the Alexandria database", "slab": {"atoms": 64, "thickness_A": 22.8, "surface_cell": {"a": 6.36, "b": 14.24, "gamma": 90.0}}}, "values": {"surface_energy_J_per_m2": 0.73, "ionisation_energy_eV": 4.77, "electron_affinity_eV": 4.53, "ionisation_energy_hse06_eV": 4.87, "electron_affinity_hse06_eV": 4.37, "gap_at_face_eV": 0.24, "tensile_surface_stress_averaged_over_directions_N_per_m": 0.3, "outer_atoms_move_out_from_slab_middle_A": {"In": -1.14}}, "ground_state": {"method": "r²SCAN+rVV10", "program": "dft", "energy_above_hull_meV_per_atom": 6, "magnetic_order": "none"}, "notes_on_the_results": {"notes": ["Relaxing moves In atoms by up to 1.2 Å, so the values are of a face that has rearranged, and may no longer end as it was cut.", "The values leave out spin–orbit coupling, which takes the crystal's gap from 0.24 to 0.08 eV, and can move both band edges. If it inverts the bands, the real face may have states that cross the gap.", "Another cut of this face gives 0.71 J/m², as the mean of its two sides.", "Another cut of this face, which the learned potential puts about as low or lower, wasn't calculated to the end or failed a check.", "The remaining notes are on the crystal's structure and ground state.", "In r²SCAN+rVV10, a gap as narrow as this crystal's is often half the real one, or less."]}, "run_times": {"this_property": ["The learned potential PET-OMat, first guess at the structure, which DFT may not use (8 atoms): 14 s on 4 vCPUs (AMD EPYC).", "The learned potential PET-OMat, screening and relaxations of candidate slabs, 3 runs (at most 128 atoms): from 57 s (1 face) to 3.4 min (13 faces) on 16 vCPUs, summing to 5.6 min.", "r²SCAN+rVV10 relaxation in a fixed cell (24 atoms, 9 k-points, cell with vacuum, 6 steps): 2.2 min on 4 vCPUs (Intel Xeon 6975P-C).", "r²SCAN+rVV10 relaxation in a fixed cell, 8 runs (cell with vacuum): from 25 s (16 atoms, 16 k-points, 6 steps) to 8.3 min (64 atoms, 20 k-points, 6 steps) on 16 vCPUs, summing to 25 min.", "r²SCAN+rVV10 single point, 17 runs: from 16 s (16 atoms, 25 k-points, cell with vacuum) to 6.4 min (48 atoms, 35 k-points, cell with vacuum) on 16 vCPUs, summing to 34 min.", "r²SCAN+rVV10 single point, 6 runs: from 12 s (8 atoms, 128 k-points) to 84 s (8 atoms, 756 k-points) on 4 vCPUs, summing to 3.8 min.", "r²SCAN+rVV10 single point with band energies, 3 runs (cell with vacuum): from 60 s (24 atoms, 25 k-points, bands at 16 k-points) to 3.4 min (64 atoms, 10 k-points, bands at 14 k-points) on 16 vCPUs (AMD EPYC), summing to 6.5 min.", "r²SCAN+rVV10 single point with band energies (8 atoms, 75 k-points, bands at 1 k-point): 14 s on 4 vCPUs (AMD EPYC).", "HSE06 single point with band energies, 2 runs (8 atoms, 75 k-points): 37 s (bands at 1 k-point) and 39 s (bands at 3 k-points) on 16 vCPUs.", "HSE06 single point, 2 runs (9 k-points, cell with vacuum): 5.7 min (16 atoms) and 12 min (24 atoms) on 16 vCPUs (AMD EPYC).", "HSE06 single point, 2 runs (48 atoms, 6 k-points, cell with vacuum): 48 min to 2.6 h each on 32 vCPUs (AMD EPYC).", "Together these used 133 vCPU-hours.", "These runs were for 5 cuts of its faces together."]}}